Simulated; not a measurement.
{"formula": "Sr2BiH", "space_group": "P4/nmm", "property": "relaxed structure and formation energy", "method": {"name": "r²SCAN+rVV10", "program": "our DFT code"}, "notes": ["A learned potential took the relaxation's first steps, and DFT finished it. No distortion of lower symmetry was looked for, except any that an order of spins or orbitals brings, so the crystal may be unstable against one.", "The values with spin–orbit coupling rest on a further run, with no atom moved. All the others leave it out. In our tests on six compounds, our DFT code and VASP differed by 0.01 eV per atom on average in the coupling's effect on the formation energy.", "The hull is built from a list of measured and predicted phases of these elements, in the same method. Most of those were relaxed by a learned potential and then loosely by DFT, which in a few left the potential's cell as it was.", "Without spin–orbit coupling, which lowers free atoms of Tl, Pb, Bi and Po, the cohesive energy is too high.", "The formation energy leaves out zero-point energy, which matters with so much hydrogen.", "A label such as Sr1 counts that element's sites, in the structure's order.", "The formation energy is relative to fcc Sr (ferromagnetic in r²SCAN+rVV10, unlike the real metal; the moments lower that metal by about 8 meV per Sr atom), rhombohedral Bi and H₂ molecules.", "Our list of phases has no other structure of this formula, so none was compared.", "Without spin–orbit coupling, the gap in r²SCAN+rVV10 of a compound of Pb, Bi or Po can be far wider than the real one, as it is in PbTe and Bi₂Te₃.", "With spin–orbit coupling a gap in r²SCAN+rVV10 is usually too narrow, so it needn't be nearer the real one than the gap without."], "structure": {"origin_choice": 2, "cell": {"a": 4.901, "c": 9.252}, "sites": [["Sr", "2a", 0.75, 0.25, 0], ["Sr", "2c", 0.25, 0.25, 0.3528], ["Bi", "2c", 0.25, 0.25, 0.7233], ["H", "2c", 0.25, 0.25, 0.0848]], "relaxed_in": "r²SCAN+rVV10", "before_relaxation": {"source": "a calculated one, made by putting other elements into a structure from the Materials Project or the Crystallography Open Database and relaxing it with the learned potential PET-OMat", "space_group": "P4/nmm", "origin_choice": 2, "cell": {"a": 4.961, "c": 9.328}, "sites": [["Sr", "2a", 0.75, 0.25, 0], ["Sr", "2c", 0.25, 0.25, 0.3517], ["Bi", "2c", 0.25, 0.25, 0.723], ["H", "2c", 0.25, 0.25, 0.084]]}}, "values": {"formation_energy_eV_per_atom": -1.006, "energy_above_hull_meV_per_atom": 0, "cohesive_energy_eV_per_atom": 3.2, "band_gap_eV": 1.09, "gap_is_direct": false, "least_direct_gap_eV": 1.47, "density_g_per_cm3": 5.76, "volume_Å3_per_atom": 27.78, "magnetic_order": "none", "formation_energy_with_spin_orbit_eV_per_atom": -0.989, "band_gap_with_spin_orbit_eV": 0.62, "least_direct_gap_with_spin_orbit_eV": 0.98, "dimensions_of_bonding": 3, "is_polar": false, "nearest_neighbours_Å": {"Sr–H": 2.48, "Bi–H": 3.34}, "neighbours": {"Sr1": "4 H at 2.57 Å, 4 Sr at 3.47 Å and 4 Bi at 3.54 Å", "Sr2": "1 H at 2.48 Å and 5 Bi (1 at 3.43 and 4 at 3.54 Å)", "Bi": "1 H at 3.34 Å and 9 Sr (1 at 3.43 and 8 at 3.54 Å)", "H": "5 Sr (1 at 2.48 and 4 at 2.57 Å) and 1 Bi at 3.34 Å [HSr₅ square pyramid]"}, "lowest_mixture_of_other_formulas": [{"formula": "Sr5Bi3H", "space_group": "I4/mcm", "share_of_atoms": 0.75, "formation_energy_eV_per_atom": -1.076, "structure_is_by_analogy": true}, {"formula": "SrH2", "space_group": "Pnma", "share_of_atoms": 0.25, "formation_energy_eV_per_atom": -0.687, "structure_is_from": "the Materials Project"}], "energy_above_that_mixture_meV_per_atom": -27}, "notes_on_the_results": {"notes": ["Through its 4 H, Sr1 shares edges with 4 Sr, and corners with 8 Sr (Sr–H–Sr 108 to 144°). Through its 1 H, Sr2 shares corners with 4 Sr (Sr–H–Sr 108°). That count leaves out Bi.", "The relaxed crystal is itself among the listed phases, one built by analogy with a form of Ba₂BiH.", "No moments survive from a start with parallel spins.", "The band gap is indirect, from a point near k = (0.06, 0.02, 0.5) to M. The least direct gap lies at Γ. Here k is in the reciprocal axes of the conventional cell."], "on_the_method": {"known_error": "On compounds with a large volume per atom in our tests, it missed measured formation enthalpies by 0.06 eV per atom and volumes by 1.7% on average. Its competing phases and elements may have used any of our builds. Put on one zero, their energies agreed within 0.13 meV per atom in nine of ten, but about one magnetic run in fifty ended in another state."}}, "run_times": {"relaxation_and_ground_state": ["The learned potential PET-MAD, first guess at the structure, which DFT may not use (8 atoms): 21 s on 4 vCPUs (AMD EPYC).", "Our DFT code, r²SCAN+rVV10 single point, 3 runs (8 atoms): from 5 s (36 k-points) to 10 s (75 k-points, spin-polarised) on 4 vCPUs, summing to 24 s.", "Our DFT code, r²SCAN+rVV10 relaxation (8 atoms, 75 k-points, 5 steps): 10 s on 4 vCPUs (Intel Xeon).", "Our DFT code, r²SCAN+rVV10 single point with band energies, 3 runs (8 atoms, 75 k-points): from 6 s (bands at 6 k-points) to 12 s (bands at 46 k-points) on 4 vCPUs (Intel Xeon), summing to 26 s.", "Our DFT code, r²SCAN+rVV10+SOC single point with band energies, 2 runs (8 atoms, 36 k-points): 6 s (with a search for the band edges over many further k-points) and 9 s (bands at 12 k-points) on 16 vCPUs (AMD EPYC).", "Together these used 9.4 vCPU-minutes."]}}